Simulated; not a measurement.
{"series": "Ions by the loss of vinyl from MMe(vinyl), in the gas", "what_changes": "the central atom, M", "about": "These values are gathered from the members' own records, and the series may have further members that aren't given here. A pair of members is compared in the methods that have both. The methods disagree on it if two put it in opposite orders, each by more than any stated margin, and it's otherwise too close to tell if one is within that margin. Signs are counted likewise. A percentage is null where the mean size is within the margin. Agreement between methods doesn't show that they're right.", "quantities": [{"quantity": "the threshold at 0 K of dissociative attachment, with the electron on what is lost, in eV", "methods_and_checks": ["A threshold is the least energy that an electron has to bring for the parts at rest, with no barrier or resonance calculated, and a negative one means that the step gives out energy. Single points in PySCF, in a triple-zeta basis with diffuse functions (quadruple zeta for CCSD(T)), on ωB97X-D3(BJ) structures, with a shared spin–orbit shift and, unless the value is vertical, zero-point energy. A member may never have been made. Each ion has the lowest form that any start reached. Other isomers weren't searched for, and may lie lower. Thresholds of attachment aren't checked against measurements."], "members": [{"member": "e⁻ + ZnMe(vinyl) → ZnMe + C2H3⁻", "ωB97M-V": 2.8, "PBE0-D3(BJ)": 2.82, "r²SCAN-D4": 2.78, "B2GP-PLYP-D3(BJ)": 2.86, "CCSD(T)": 2.93}, {"member": "e⁻ + AlMe(vinyl) → AlMe + C2H3⁻", "ωB97M-V": 1.42, "PBE0-D3(BJ)": 1.79, "r²SCAN-D4": 1.88, "B2GP-PLYP-D3(BJ)": 1.68, "CCSD(T)": 1.53}, {"member": "e⁻ + GaMe(vinyl) → GaMe + C2H3⁻", "ωB97M-V": 1.01, "PBE0-D3(BJ)": 1.26, "r²SCAN-D4": 1.3, "B2GP-PLYP-D3(BJ)": 1.2, "CCSD(T)": 1.07}, {"member": "e⁻ + InMe(vinyl) → InMe + C2H3⁻", "ωB97M-V": 0.76, "PBE0-D3(BJ)": 0.92, "r²SCAN-D4": 0.94, "B2GP-PLYP-D3(BJ)": 0.81, "CCSD(T)": 0.73}, {"member": "e⁻ + SiMe(vinyl) → SiMe + C2H3⁻", "ωB97M-V": 3.0, "PBE0-D3(BJ)": 3.01, "r²SCAN-D4": 2.92, "B2GP-PLYP-D3(BJ)": 3.03, "CCSD(T)": 2.97}, {"member": "e⁻ + GeMe(vinyl) → GeMe + C2H3⁻", "ωB97M-V": 2.48, "PBE0-D3(BJ)": 2.6, "r²SCAN-D4": 2.53, "B2GP-PLYP-D3(BJ)": 2.63, "CCSD(T)": 2.54}, {"member": "e⁻ + SnMe(vinyl) → SnMe + C2H3⁻", "ωB97M-V": 2.08, "PBE0-D3(BJ)": 2.19, "r²SCAN-D4": 2.11, "B2GP-PLYP-D3(BJ)": 2.22, "CCSD(T)": 2.13}, {"member": "e⁻ + SeMe(vinyl) → SeMe + C2H3⁻", "ωB97M-V": 2.38, "PBE0-D3(BJ)": 2.59, "r²SCAN-D4": 2.52, "B2GP-PLYP-D3(BJ)": 2.5, "CCSD(T)": 2.45}, {"member": "e⁻ + TeMe(vinyl) → TeMe + C2H3⁻", "ωB97M-V": 1.89, "PBE0-D3(BJ)": 2.1, "r²SCAN-D4": 2.01, "B2GP-PLYP-D3(BJ)": 2.03, "CCSD(T)": 1.95}], "agreement": {"margin": 0.05, "all methods": {"on_each_member's_sign": {"agree": 9, "disagree": 0}, "on_each_pair's_order": {"agree": 34, "disagree": 0, "too_close_to_tell": 2}}, "PBE0-D3(BJ) against ωB97M-V": {"on_each_member's_sign": {"agree": 9, "disagree": 0}, "on_each_pair's_order": {"agree": 35, "disagree": 0, "too_close_to_tell": 1}, "mean_difference": 0.162, "mean_absolute_difference_as_percent_of_the_mean_size": 8.2, "mean_absolute_difference_in_changes_between_members_as_percent_of_their_mean_size": 14.3}, "r²SCAN-D4 against ωB97M-V": {"on_each_member's_sign": {"agree": 9, "disagree": 0}, "on_each_pair's_order": {"agree": 35, "disagree": 0, "too_close_to_tell": 1}, "mean_difference": 0.13, "mean_absolute_difference_as_percent_of_the_mean_size": 7.7, "mean_absolute_difference_in_changes_between_members_as_percent_of_their_mean_size": 20.5}, "B2GP-PLYP-D3(BJ) against ωB97M-V": {"on_each_member's_sign": {"agree": 9, "disagree": 0}, "on_each_pair's_order": {"agree": 36, "disagree": 0}, "mean_difference": 0.127, "mean_absolute_difference_as_percent_of_the_mean_size": 6.4, "mean_absolute_difference_in_changes_between_members_as_percent_of_their_mean_size": 9.1}, "CCSD(T) against ωB97M-V": {"on_each_member's_sign": {"agree": 9, "disagree": 0}, "on_each_pair's_order": {"agree": 35, "disagree": 0, "too_close_to_tell": 1}, "mean_difference": 0.0533, "mean_absolute_difference_as_percent_of_the_mean_size": 3.4, "mean_absolute_difference_in_changes_between_members_as_percent_of_their_mean_size": 6.5}}}, {"quantity": "the threshold at 0 K of dissociative ionisation, in eV", "methods_and_checks": ["A threshold is the least energy that an electron has to bring for the parts at rest, with no barrier or resonance calculated, and a negative one means that the step gives out energy. Single points in PySCF, in a triple-zeta basis with diffuse functions (quadruple zeta for CCSD(T)), on ωB97X-D3(BJ) structures, with a shared spin–orbit shift and, unless the value is vertical, zero-point energy. A member may never have been made. Each ion has the lowest form that any start reached. Other isomers weren't searched for, and may lie lower. The check that follows covers only the members that are marked as within it. On 16 measured thresholds of dissociative ionisation (of halomethanes, three hydrides and three carbonyls), ωB97M-V is off by a mean of 0.25 eV (2.1%), which passes the limit of 3% that was set beforehand, as do its trends."], "members": [{"member": "e⁻ + ZnMe(vinyl) → ZnMe⁺ + C2H3 + 2 e⁻", "ωB97M-V": 10.75, "PBE0-D3(BJ)": 10.65, "r²SCAN-D4": 10.69, "B2GP-PLYP-D3(BJ)": 10.7, "CCSD(T)": 10.84}, {"member": "e⁻ + AlMe(vinyl) → AlMe⁺ + C2H3 + 2 e⁻", "ωB97M-V": 9.85, "PBE0-D3(BJ)": 9.96, "r²SCAN-D4": 9.9, "B2GP-PLYP-D3(BJ)": 9.96, "CCSD(T)": 10.05}, {"member": "e⁻ + GaMe(vinyl) → GaMe⁺ + C2H3 + 2 e⁻", "ωB97M-V": 9.53, "PBE0-D3(BJ)": 9.5, "r²SCAN-D4": 9.48, "B2GP-PLYP-D3(BJ)": 9.56, "CCSD(T)": 9.62}, {"member": "e⁻ + InMe(vinyl) → InMe⁺ + C2H3 + 2 e⁻", "ωB97M-V": 8.86, "PBE0-D3(BJ)": 8.73, "r²SCAN-D4": 8.66, "B2GP-PLYP-D3(BJ)": 8.74, "CCSD(T)": 8.81}, {"member": "e⁻ + SiMe(vinyl) → SiMe⁺ + C2H3 + 2 e⁻", "ωB97M-V": 10.49, "PBE0-D3(BJ)": 10.63, "r²SCAN-D4": 10.56, "B2GP-PLYP-D3(BJ)": 10.58, "CCSD(T)": 10.64}, {"member": "e⁻ + GeMe(vinyl) → GeMe⁺ + C2H3 + 2 e⁻", "ωB97M-V": 10.08, "PBE0-D3(BJ)": 10.14, "r²SCAN-D4": 10.11, "B2GP-PLYP-D3(BJ)": 10.18, "CCSD(T)": 10.22}, {"member": "e⁻ + SnMe(vinyl) → SnMe⁺ + C2H3 + 2 e⁻", "ωB97M-V": 9.5, "PBE0-D3(BJ)": 9.49, "r²SCAN-D4": 9.44, "B2GP-PLYP-D3(BJ)": 9.54, "CCSD(T)": 9.57}, {"member": "e⁻ + SeMe(vinyl) → SeMe⁺ + C2H3 + 2 e⁻", "ωB97M-V": 11.92, "PBE0-D3(BJ)": 11.92, "r²SCAN-D4": 11.79, "B2GP-PLYP-D3(BJ)": 11.91, "CCSD(T)": 11.98}, {"member": "e⁻ + TeMe(vinyl) → TeMe⁺ + C2H3 + 2 e⁻", "ωB97M-V": 10.96, "PBE0-D3(BJ)": 10.95, "r²SCAN-D4": 10.79, "B2GP-PLYP-D3(BJ)": 10.93, "CCSD(T)": 10.95}], "agreement": {"margin": 0.05, "all methods": {"on_each_member's_sign": {"agree": 9, "disagree": 0}, "on_each_pair's_order": {"agree": 34, "disagree": 0, "too_close_to_tell": 2}}, "PBE0-D3(BJ) against ωB97M-V": {"on_each_member's_sign": {"agree": 9, "disagree": 0}, "on_each_pair's_order": {"agree": 34, "disagree": 0, "too_close_to_tell": 2}, "mean_difference": 0.00333, "mean_absolute_difference_as_percent_of_the_mean_size": 0.6, "mean_absolute_difference_in_changes_between_members_as_percent_of_their_mean_size": 9.6}, "r²SCAN-D4 against ωB97M-V": {"on_each_member's_sign": {"agree": 9, "disagree": 0}, "on_each_pair's_order": {"agree": 35, "disagree": 0, "too_close_to_tell": 1}, "mean_difference": -0.0578, "mean_absolute_difference_as_percent_of_the_mean_size": 0.9, "mean_absolute_difference_in_changes_between_members_as_percent_of_their_mean_size": 10.5}, "B2GP-PLYP-D3(BJ) against ωB97M-V": {"on_each_member's_sign": {"agree": 9, "disagree": 0}, "on_each_pair's_order": {"agree": 35, "disagree": 0, "too_close_to_tell": 1}, "mean_difference": 0.0178, "mean_absolute_difference_as_percent_of_the_mean_size": 0.6, "mean_absolute_difference_in_changes_between_members_as_percent_of_their_mean_size": 8.4}, "CCSD(T) against ωB97M-V": {"on_each_member's_sign": {"agree": 9, "disagree": 0}, "on_each_pair's_order": {"agree": 35, "disagree": 0, "too_close_to_tell": 1}, "mean_difference": 0.0822, "mean_absolute_difference_as_percent_of_the_mean_size": 0.9, "mean_absolute_difference_in_changes_between_members_as_percent_of_their_mean_size": 8.4}}}, {"quantity": "the threshold at 0 K of dissociative attachment, with the electron on what remains, in eV", "methods_and_checks": ["A threshold is the least energy that an electron has to bring for the parts at rest, with no barrier or resonance calculated, and a negative one means that the step gives out energy. Single points in PySCF, in a triple-zeta basis with diffuse functions (quadruple zeta for CCSD(T)), on ωB97X-D3(BJ) structures, with a shared spin–orbit shift and, unless the value is vertical, zero-point energy. A member may never have been made. Each ion has the lowest form that any start reached. Other isomers weren't searched for, and may lie lower. Thresholds of attachment aren't checked against measurements."], "members": [{"member": "e⁻ + ZnMe(vinyl) → ZnMe⁻ + C2H3", "ωB97M-V": 2.69, "PBE0-D3(BJ)": 2.59, "r²SCAN-D4": 2.52, "B2GP-PLYP-D3(BJ)": 2.7, "CCSD(T)": 2.74}, {"member": "e⁻ + InMe(vinyl) → InMe⁻ + C2H3", "ωB97M-V": 1.35, "PBE0-D3(BJ)": 1.22, "r²SCAN-D4": 1.1, "B2GP-PLYP-D3(BJ)": 1.31, "CCSD(T)": 1.24}, {"member": "e⁻ + SiMe(vinyl) → SiMe⁻ + C2H3", "ωB97M-V": 3.0, "PBE0-D3(BJ)": 2.63, "r²SCAN-D4": 2.39, "B2GP-PLYP-D3(BJ)": 2.88, "CCSD(T)": 2.8}, {"member": "e⁻ + GeMe(vinyl) → GeMe⁻ + C2H3", "ωB97M-V": 2.47, "PBE0-D3(BJ)": 2.27, "r²SCAN-D4": 2.03, "B2GP-PLYP-D3(BJ)": 2.48, "CCSD(T)": 2.38}, {"member": "e⁻ + SnMe(vinyl) → SnMe⁻ + C2H3", "ωB97M-V": 1.96, "PBE0-D3(BJ)": 1.77, "r²SCAN-D4": 1.53, "B2GP-PLYP-D3(BJ)": 1.98, "CCSD(T)": 1.87}, {"member": "e⁻ + SeMe(vinyl) → SeMe⁻ + C2H3", "ωB97M-V": 1.42, "PBE0-D3(BJ)": 1.47, "r²SCAN-D4": 1.33, "B2GP-PLYP-D3(BJ)": 1.45, "CCSD(T)": 1.39}, {"member": "e⁻ + TeMe(vinyl) → TeMe⁻ + C2H3", "ωB97M-V": 0.97, "PBE0-D3(BJ)": 1.01, "r²SCAN-D4": 0.87, "B2GP-PLYP-D3(BJ)": 1.03, "CCSD(T)": 0.95}], "agreement": {"margin": 0.05, "all methods": {"on_each_member's_sign": {"agree": 7, "disagree": 0}, "on_each_pair's_order": {"agree": 20, "disagree": 1}}, "PBE0-D3(BJ) against ωB97M-V": {"on_each_member's_sign": {"agree": 7, "disagree": 0}, "on_each_pair's_order": {"agree": 20, "disagree": 0, "too_close_to_tell": 1}, "mean_difference": -0.129, "mean_absolute_difference_as_percent_of_the_mean_size": 7.8, "mean_absolute_difference_in_changes_between_members_as_percent_of_their_mean_size": 18.6}, "r²SCAN-D4 against ωB97M-V": {"on_each_member's_sign": {"agree": 7, "disagree": 0}, "on_each_pair's_order": {"agree": 20, "disagree": 1}, "mean_difference": -0.299, "mean_absolute_difference_as_percent_of_the_mean_size": 15.1, "mean_absolute_difference_in_changes_between_members_as_percent_of_their_mean_size": 25.5}, "B2GP-PLYP-D3(BJ) against ωB97M-V": {"on_each_member's_sign": {"agree": 7, "disagree": 0}, "on_each_pair's_order": {"agree": 21, "disagree": 0}, "mean_difference": -0.00429, "mean_absolute_difference_as_percent_of_the_mean_size": 2.1, "mean_absolute_difference_in_changes_between_members_as_percent_of_their_mean_size": 7.0}, "CCSD(T) against ωB97M-V": {"on_each_member's_sign": {"agree": 7, "disagree": 0}, "on_each_pair's_order": {"agree": 21, "disagree": 0}, "mean_difference": -0.07, "mean_absolute_difference_as_percent_of_the_mean_size": 4.3, "mean_absolute_difference_in_changes_between_members_as_percent_of_their_mean_size": 10.1}}}]}